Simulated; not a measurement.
{"formula": "ZrP", "space_group": "P6_3/mmc", "property": "electron–phonon coupling and superconductivity", "method": {"name": "Harmonic phonons and their coupling to the electrons by linear response in r²SCAN, without spin–orbit coupling, and then the isotropic Eliashberg equations, with an assumed μ* of 0.13, the conventional value (arXiv:cond-mat/9604124), which we take at the phonons' root mean square energy", "program": "dft", "known_error": "In our tests on 39 superconductors it gave 0.3 to 5.5 times the measured transition temperature, and typically 1.3 times, on 20 its λ was typically 1.5 times the value inferred from experiment, and a few metals that hardly superconduct, or don't, got transitions of up to 12 K."}, "notes": ["The mesh of phonons stands for a supercell 11 Å wide. The electrons' smearing of 0.4 eV, with which the phonons were calculated, can hide a weak charge-density wave. For the sums over the Fermi surface, the phonons and their coupling were interpolated onto a much denser mesh.", "A transition temperature of zero means that none was found down to 0.1 K."], "caution": "Some of these results are doubtful; see the notes after them.", "structure": {"cell": {"a": 3.71, "c": 12.558}, "sites": [["Zr", "4f", "1/3", "2/3", 0.616], ["P", "2a", 0, 0, 0], ["P", "2c", "1/3", "2/3", 0.25]], "relaxed_in": "r²SCAN", "starting_structure": "a calculated one from the Materials Project"}, "values": {"electron_phonon_coupling_lambda": 0.25, "lambda_by_the_element_that_moves": {"Zr": 0.17, "P": 0.08}, "three_lowest_branches_share_of_lambda_percent": 18, "most_strongly_coupled_share_of_the_zone_that_gives_half_of_lambda_percent": 29, "superconducting_temperature_K": 0.0, "superconducting_temperature_at_other_mu_star_K": {"0.10": 0, "0.16": 0}, "superconducting_temperature_anisotropic_K": 0.0, "sommerfeld_coefficient_with_phonon_enhancement_mJ_per_K2_per_mol_of_formula_units": 1.9, "states_of_both_spins_at_fermi_level_per_eV_per_atom": 0.32, "plasma_energy_eV": 3.2, "root_mean_square_fermi_speed_1e6_m_per_s": 0.48, "coupling_weighted_logarithmic_mean_phonon_energy_meV": 21, "coupling_weighted_root_mean_square_phonon_energy_meV": 27, "lambda_times_mean_square_phonon_energy_meV2": 180, "phonon_energy_below_which_half_of_lambda_lies_meV": 20, "highest_phonon_energy_meV": 49}, "ground_state": {"method": "r²SCAN", "program": "dft", "energy_above_hull_meV_per_atom": 0, "magnetic_order": "none"}, "notes_on_the_results": {"notes": ["The density of states is averaged over much less than 0.1 eV, and a mean over that range differs from it.", "With an eighth of the points on the mesh for the Fermi surface, λ comes out 10% lower. That is usually mostly the coarser mesh's own error, and no error bar. The full mesh's density of states is within 3% of the converged one. The phonons' own mesh wasn't refined. The phonons were calculated directly at none of the wavevectors that would double the primitive cell, so an instability there could be missed.", "The remaining notes are on the crystal's structure and ground state.", "Learned potentials relaxed some other structures of this formula and put them higher, and DFT didn't calculate them, so one may still be lower."]}, "run_times": {"this_property": ["r²SCAN single point, 2 runs (8 atoms): 5 s (72 k-points) and 9 s (676 k-points) on 4 vCPUs (Intel Xeon).", "r²SCAN relaxation (8 atoms, 300 k-points, 2 steps): 18 s on 4 vCPUs (AMD EPYC 7R43).", "r²SCAN DFPT electron–phonon coupling with its ground state, Boltzmann resistivity and Eliashberg equations (8 atoms, 243 k-points, 9-point q-mesh, 4,608-point fine k- and q-mesh): 21 min on 16 vCPUs (Intel Xeon).", "Together these used 5.7 vCPU-hours."]}}